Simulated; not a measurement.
{"formula": "Ba6Bi6O17", "space_group": "Immm", "property": "relaxed structure and formation energy", "method": {"name": "r²SCAN", "program": "dft", "known_error": "On oxides and halides in our tests, it missed measured formation enthalpies by 0.07 eV per atom and volumes by 1% on average. Its competing phases and elements may have used any of our builds. Put on one zero, their energies agreed within 0.13 meV per atom in nine of ten, but about one magnetic run in fifty ended in another state."}, "notes": ["The hull is built from a list of measured and predicted phases of these elements, in the same method. Most of those were relaxed by a learned potential and then loosely by DFT, which in a few left the potential's cell as it was.", "Without spin–orbit coupling, which lowers free atoms of Tl, Pb, Bi and Po, the cohesive energy is too high.", "The states at the Fermi level are averaged over about 0.1 eV.", "A label such as Ba1 counts that element's sites, in the structure's order.", "The formation energy is relative to bcc Ba, rhombohedral Bi and O₂ molecules.", "Our list of phases has no other structure of this formula, so none was compared."], "caution": "Some of these results are doubtful; see the notes after them.", "values": {"formation_energy_eV_per_atom": -1.964, "energy_above_hull_meV_per_atom": 60, "cohesive_energy_eV_per_atom": 4.52, "band_gap_eV": 0.0, "states_at_fermi_level_per_eV_per_atom": 0.11, "unenhanced_sommerfeld_coefficient_mJ_per_K2_per_mol_of_atoms": 0.26, "density_g_per_cm3": 7.76, "volume_Å3_per_atom": 17.33, "magnetic_order": "none", "formation_energy_with_spin_orbit_eV_per_atom": -1.869, "band_gap_with_spin_orbit_eV": 0.0, "states_at_fermi_level_with_spin_orbit_per_eV_per_atom": 0.11, "dimensions_of_bonding": 3, "is_polar": false, "nearest_neighbours_Å": {"Bi–O": 2.14, "Ba–O": 2.77}, "neighbours": {"Ba1 and Ba4": "12 O at 2.98 to 3.36 Å [BaO₁₂ cuboctahedron]", "Ba2": "10 O (2 at 3.01 and 8 at 3.12 Å)", "Ba3": "11 O at 2.77 to 3.27 Å", "Bi1": "5 O (1 at 2.19 and 4 at 2.23 Å) [BiO₅ square pyramid]", "Bi2": "6 O at 2.14 to 2.22 Å [BiO₆ octahedron]", "O1, O3, O4 and O5": "2 Bi at 2.14 to 2.23 Å (175 to 180° apart) and 4 Ba at 2.96 to 3.36 Å", "O2": "2 Bi at 2.15 Å (172° apart) and 4 Ba (1 at 2.77, 2 at 3.13 and 1 at 3.26 Å)"}, "shortest_distances_of_other_pairs_Å": {"Ba–Bi": 3.62}, "lowest_mixture_of_other_formulas": [{"formula": "BaBiO3", "space_group": "C2/m", "share_of_atoms": 0.69, "formation_energy_eV_per_atom": -1.995, "structure_is_from": "the Materials Project"}, {"formula": "Ba2Bi2O5", "space_group": "P2_1/c", "share_of_atoms": 0.31, "formation_energy_eV_per_atom": -2.091, "structure_is_from": "the Materials Project"}], "energy_above_that_mixture_meV_per_atom": 60}, "structure": {"cell": {"a": 6.242, "b": 8.566, "c": 18.798}, "sites": [["Ba", "2a", 0, 0, 0], ["Ba", "2d", 0.5, 0, 0.5], ["Ba", "4i", 0, 0, 0.3208], ["Ba", "4j", 0.5, 0, 0.1612], ["Bi", "4h", 0, 0.2443, 0.5], ["Bi", "8l", 0, 0.2503, 0.1658], ["O", "2b", 0, 0.5, 0.5], ["O", "4i", 0, 0, 0.1733], ["O", "4j", 0.5, 0, 0.3397], ["O", "8k", 0.25, 0.25, 0.25], ["O", "16o", 0.2467, 0.2409, 0.0833]], "relaxed_in": "r²SCAN", "before_relaxation": {"source": "a calculated one from the Materials Project", "space_group": "Immm", "cell": {"a": 6.338, "b": 8.696, "c": 19.025}, "sites": [["Ba", "2a", 0, 0, 0], ["Ba", "2d", 0.5, 0, 0.5], ["Ba", "4i", 0, 0, 0.3224], ["Ba", "4j", 0.5, 0, 0.1681], ["Bi", "4h", 0, 0.2482, 0.5], ["Bi", "8l", 0, 0.2515, 0.1657], ["O", "2b", 0, 0.5, 0.5], ["O", "4i", 0, 0, 0.1675], ["O", "4j", 0.5, 0, 0.3324], ["O", "8k", 0.25, 0.25, 0.25], ["O", "16o", 0.2475, 0.2561, 0.083]]}}, "notes_on_the_results": {"notes": ["DFT reaches this structure both by itself and after a learned potential has taken the relaxation's first steps. No distortion of lower symmetry was looked for, except any that an order of spins or orbitals brings, so the crystal may be unstable against one.", "The values with spin–orbit coupling rest on a further run, with no atom moved. All the others leave it out. In our tests on four compounds of Pb, formation energies lay 0.12 eV per atom below measured enthalpies on average without the coupling, and 0.03 below with it. The coupling's change in the states at the Fermi level is only rough, above all near a band's edge, since its tetrahedra aren't corrected for the bands' curvature.", "Through their 12 O, Ba1 and Ba4 each share faces with 6 Ba and 8 Bi, and corners with 12 Ba. Through its 10 O, Ba2 shares faces with 6 Ba and 4 Bi, edges with 4 Bi, and corners with 10 Ba. Through its 11 O, Ba3 shares faces with 6 Ba and 6 Bi, edges with 2 Bi, and corners with 11 Ba. Through its 5 O, Bi1 shares faces with 4 Ba, edges with 4 Ba, and corners with 5 Bi (Bi–O–Bi 175 to 180°). Through its 6 O, Bi2 shares faces with 8 Ba, and corners with 6 Bi (Bi–O–Bi 172 to 180°).", "No moments survive from a start with parallel spins.", "By the formula's charges, its Bi has a partly filled s shell, so in the real crystal those ions may split into two valences and open a gap. In our tests BaBiO₃, SrBiO₃ and BiO₂ were metals with one Bi site, but had gaps in lower forms with two."]}, "run_times": {"relaxation_and_ground_state": ["The learned potential PET-MAD, first guess at the structure, which DFT may not use (29 atoms): 70 s on 4 vCPUs (AMD EPYC).", "r²SCAN single point, 5 runs (29 atoms): from 38 s (48 k-points, spin-polarised, light settings) to 99 s (200 k-points) on 4 vCPUs (Intel Xeon), summing to 4.8 min.", "r²SCAN relaxation, 3 runs (29 atoms): from 29 s (36 k-points, 5 steps) to 2.6 min (72 k-points, 9 steps) on 4 vCPUs (Intel Xeon), summing to 5.1 min.", "r²SCAN single point with band energies (29 atoms, 120 k-points, bands at 108 k-points): 1.9 min on 4 vCPUs (Intel Xeon 6975P-C).", "r²SCAN single point with density of states (29 atoms, 48 k-points, 384-point k-mesh for the density of states): 1.8 min on 4 vCPUs (Intel Xeon 6975P-C).", "r²SCAN+SOC single point with density of states (29 atoms, 48 k-points, 384-point k-mesh for the density of states): 1.8 min on 16 vCPUs (AMD EPYC).", "Together these used 88 vCPU-minutes."]}}